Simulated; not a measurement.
{"formula": "WO3", "space_group": "Pnma", "property": "effective masses", "method": {"name": "r²SCAN without spin–orbit coupling or phonons, as the bare bands' conductivity masses, averaged over each edge's carriers at 300 K", "program": "The DFT code and BoltzTraP2 26.3.1", "known_error": "We have no test on bands as narrow as its holes', whose masses depend strongly on the functional, and whose real carriers often hop as small polarons, while in our tests the electrons' masses of 12 semiconductors were 8% off HSE06's."}, "notes": ["A carrier's mass is the harmonic mean over directions.", "The distance to the next band is the least at one k-point, among the states within 0.1 eV of the edge.", "Spin–orbit coupling on its heavy atoms can change the masses markedly.", "Coordinates of k are in the reciprocal axes of the conventional cell.", "The remaining notes are on the crystal's structure and ground state.", "The gap in r²SCAN is typically 20 to 30% too narrow, by our tests.", "With spin–orbit coupling a gap in r²SCAN is usually too narrow, so it needn't be nearer the real one than the gap without."], "caution": "The crystal's structure or ground state is in some doubt; see the notes after the results.", "structure": {"cell": {"a": 5.334, "b": 7.464, "c": 5.241}, "sites": [["W", "4a", 0, 0, 0], ["O", "4c", 0.0076, 0.25, 0.0678], ["O", "8d", 0.2207, 0.0341, 0.7195]], "relaxed_in": "r²SCAN", "starting_structure": "a calculated one from the Materials Project"}, "values": {"electron_mass_mₑ": 0.32, "electron_masses_by_direction_mₑ": {"along b": 0.28, "along a": 0.33, "along c": 0.35}, "electron_density_of_states_mass_mₑ": 1.0, "effective_density_of_conduction_states_at_300_K_per_cm3": 2.6e+19, "conduction_bottom_at": "Γ", "distance_to_the_next_conduction_band_eV": 0.0, "hole_mass_mₑ": 3.5, "hole_masses_by_direction_mₑ": {"along a": 2.7, "along c": 3.0, "along b": 6.8}, "hole_density_of_states_mass_mₑ": 7.9, "effective_density_of_valence_states_at_300_K_per_cm3": 5.6e+20, "valence_top_at": "near k = (0, 0.33, 0)", "distance_to_the_next_valence_band_eV": 0.0}, "measured": ["Measured on WO3 (P21/c): electron mass 0.9 m_e (298 K, approximate value)."], "ground_state": {"method": "r²SCAN", "program": "dft", "energy_above_hull_meV_per_atom": 40, "magnetic_order": "none"}, "notes_on_the_results": {"notes": ["The remaining notes are on the crystal's structure and ground state.", "The crystal lies 40 meV per atom above another structure of this formula, a measured one (COD 2106293) in space group P-1."]}, "run_times": {"this_property": ["r²SCAN single point with band energies, 2 runs (16 atoms, 54 k-points): 7 s (bands at 1 k-point) and 13 s (bands at 54 k-points) on 4 vCPUs (AMD EPYC).", "r²SCAN single point with band energies, 5 runs (16 atoms, 54 k-points): from 8 s (bands at 253 k-points) to 14 s (bands at 320 k-points) on 16 vCPUs (AMD EPYC), summing to 56 s.", "BoltzTraP2, band interpolation and Boltzmann transport (16 atoms, 8 bands, 807 irreducible k-points): 21 s on 4 vCPUs (Intel Xeon).", "Together these used 18 vCPU-minutes."]}}